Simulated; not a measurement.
{"formula": "SmAu2Al2", "space_group": "P4/nmm", "property": "orbital make-up of the electronic states", "method": {"name": "r²SCAN, with Löwdin's projections of the states", "program": "our DFT code", "known_error": "In our tests on 61 crystals, our DFT code and VASP agreed within 0.05 eV on a centre and 1 point on a share nine times in ten, but another choice of orbitals often changes a share by 10 to 60% of itself, and typically moves a centre by 0.1 eV, or by 0.3 for an early metal's d and 0.7 for a metal's p."}, "notes": ["Our DFT code projects the states on free atoms' orbitals, made orthogonal by Löwdin's method, and our own script averages over energy, so counts and shares are approximate.", "A shell's centre is the mean energy of the middle 80% of its filled states, over all its element's atoms, and its marks are the means around their 10% and 90% points. Its count includes its share of the bonds, so a formally empty shell has one too.", "Energies are from the Fermi level, and states are counted down to −12 eV, or −17 for Sm 5d and Al 3p. A shell may have gaps between its marks, so its centre is a mean and needn't be a level. Weight in a distant band can pull a mark far out, and the centre too.", "Densities of states are of both spins, and are converged to about 5%, except beside narrow peaks and in dips. Those at the Fermi level are averaged over about 0.1 eV, so beside a steep edge they take in its tail.", "The rest of the states lies in shells that aren't named, such as most elements' outer s, or in no orbital, as between the atoms. Most metals' empty p shells aren't projected on, so their neighbours' counts and shares take in part of that weight.", "The d shell of Sm is wide enough to take in part of the neighbours' states, so its weight in the filled states and at the Fermi level can be too high.", "These states are calculated without spin–orbit coupling, which would split Au 5d.", "The remaining notes are on the crystal's structure and ground state.", "Sm is calculated as trivalent, with its 4f electrons held in the core, so their moment and levels are left out. Its PAW file is pslibrary's, regenerated with an added f projector that was set by agreement with VASP.", "The ground state's values with spin–orbit coupling are our DFT code's without it, plus the changes that VASP finds in r²SCAN, since our DFT code can't add it with our PAW files that hold 4f electrons in the core."], "structure": {"origin_choice": 2, "cell": {"a": 4.357, "c": 10.449}, "sites": [["Sm", "2c", 0.25, 0.25, 0.2492], ["Au", "2a", 0.75, 0.25, 0], ["Au", "2c", 0.25, 0.25, 0.6316], ["Al", "2b", 0.75, 0.25, 0.5], ["Al", "2c", 0.25, 0.25, 0.8688]], "relaxed_in": "r²SCAN", "starting_structure": "a calculated one from the Materials Project"}, "values": {"filled_shells": {"Sm 5d": {"electrons_per_atom": 2.2, "centre_eV": -2.23, "lower_mark_eV": -6.6, "upper_mark_eV": -0.2}, "Au 5d": {"electrons_per_atom": 9.6, "centre_eV": -5.54, "lower_mark_eV": -6.6, "upper_mark_eV": -4.1}, "Al 3p": {"electrons_per_atom": 2.4, "centre_eV": -3.23, "lower_mark_eV": -7.1, "upper_mark_eV": -0.5}}, "states_at_the_fermi_level_per_eV_per_atom": 0.43, "mean_states_per_eV_per_atom_in_ranges_from_the_fermi_level": {"−1.5 to 0 eV": 0.51, "−0.3 to 0 eV": 0.45, "0 to 0.3 eV": 0.42, "0 to 1.5 eV": 0.33}, "shares_at_the_fermi_level_percent": {"Sm 5d": 42, "Al 3p": 35, "Au 5d": 9, "the rest": 14}, "states_at_the_fermi_level_per_eV_per_atom_of_its_element": {"Sm 5d": 0.91, "Au 5d": 0.095, "Al 3p": 0.38}}, "ground_state": {"method": "r²SCAN", "program": "our DFT code", "energy_above_hull_meV_per_atom": 0, "magnetic_order_without_4f_moments": "none"}, "notes_on_the_results": {"notes": ["Within 1.5 eV of the Fermi level the density of states, per eV and atom and averaged over about 0.1 eV, is highest (0.65) at −0.85 eV. It stays above half of that from −1.73 to +0.58 eV, which reaches beyond those 1.5 eV. Within 1.5 eV of the Fermi level it is lowest (0.25) at +1.45 eV."]}, "run_times": {"this_property": ["Our DFT code, r²SCAN single point with density of states (10 atoms, 256 k-points, 1,575-point k-mesh for the density of states): 16 s on 16 vCPUs (AMD EPYC)."]}}